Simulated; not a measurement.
{"formula": "K2(BF4)F2", "space_group": "Cm", "property": "relaxed structure and formation energy", "method": {"name": "r²SCAN", "program": "dft", "known_error": "On oxides and halides in our tests, it missed measured formation enthalpies by 0.07 eV per atom and volumes by 1% on average. Its competing phases and elements may have used any of our builds. Put on one zero, their energies agreed within 0.13 meV per atom in nine of ten, but about one magnetic run in fifty ended in another state."}, "notes": ["A learned potential took the relaxation's first steps, and DFT finished it. No distortion of lower symmetry was looked for, except any that an order of spins or orbitals brings, so the crystal may be unstable against one.", "The hull is built from a list of measured and predicted phases of these elements, in the same method. Most of those were relaxed by a learned potential and then loosely by DFT, which in a few left the potential's cell as it was.", "A label such as K1 counts that element's sites, in the structure's order.", "The formation energy is relative to bcc K, α-rhombohedral B and F₂ molecules.", "Our list of phases has no other structure of this formula, so none was compared.", "Its gap is called direct or indirect in the zone of the magnetic cell, which is twice as large as the crystal's primitive cell and folds its bands.", "Where the moments lie on non-metals, the gap in r²SCAN can be far narrower than a hybrid functional's.", "r²SCAN can choose the wrong magnetic order, or give one to a crystal that really has none."], "caution": "Some of these results are doubtful; see the notes after them.", "values": {"formation_energy_eV_per_atom": -2.811, "energy_above_hull_meV_per_atom": 41, "cohesive_energy_eV_per_atom": 4.27, "band_gap_eV": 2.67, "gap_is_direct": false, "least_direct_gap_eV": 2.7, "density_g_per_cm3": 2.57, "volume_Å3_per_atom": 14.57, "magnetic_order": "antiferromagnetic", "kind_of_order_is_decided_in_this_method": false, "net_moment_μB_per_formula_unit": 0.0, "dimensions_of_bonding": 3, "is_polar": true, "nearest_neighbours_Å": {"B–F": 1.39, "F–F": 1.94, "K–F": 2.66}, "neighbours": {"K1": "11 F at 2.76 to 3.24 Å [1 more F at 3.74 Å]", "K2": "11 F at 2.66 to 2.99 Å", "B": "4 F (2 at 1.39 and 2 at 1.42 Å)", "F1 and F2": "1 B at 1.39 Å and 3 K at 2.79 to 3.03 Å", "F3": "1 B at 1.42 Å and 4 K (1 at 2.79, 2 at 2.80 and 1 at 3.24 Å)", "F4": "1 F at 1.94 Å and 4 K at 2.66 to 2.86 Å"}, "shortest_distances_of_other_pairs_Å": {"K–B": 3.04, "K–K": 3.78}, "lowest_mixture_of_other_formulas": [{"formula": "KBF4", "space_group": "Pnma", "share_of_atoms": 0.667, "formation_energy_eV_per_atom": -3.254, "structure_is_from": "the Materials Project"}, {"formula": "KF2", "space_group": "I4/mmm", "share_of_atoms": 0.333, "formation_energy_eV_per_atom": -2.048, "structure_is_from": "our own calculations"}], "energy_above_that_mixture_meV_per_atom": 41}, "structure": {"cell": {"a": 9.607, "b": 5.478, "c": 4.99, "beta": 92.66}, "sites": [["K", "2a", 0, 0, 0], ["K", "2a", 0.3031, 0, 0.5123], ["B", "2a", 0.6186, 0, 0.5835], ["F", "2a", 0.5707, 0, 0.8417], ["F", "2a", 0.7635, 0, 0.5757], ["F", "4b", 0.0648, 0.2885, 0.4519], ["F", "4b", 0.28, 0.1775, 0.0165]], "relaxed_in": "r²SCAN", "before_relaxation": {"source": "a calculated one from the Alexandria database", "space_group": "Cm", "cell": {"a": 9.876, "b": 5.585, "c": 5.152, "beta": 92.85}, "sites": [["K", "2a", 0, 0, 0], ["K", "2a", 0.3034, 0, 0.5045], ["B", "2a", 0.6188, 0, 0.5701], ["F", "2a", 0.5723, 0, 0.8232], ["F", "2a", 0.7614, 0, 0.5636], ["F", "4b", 0.0657, 0.2903, 0.441], ["F", "4b", 0.2843, 0.1778, 0.0113]]}}, "notes_on_the_results": {"notes": ["The lowest orders that were compared lie within 1 meV per magnetic atom of each other, so in this method the crystal would order only below about 10 K, if at all, unless other pairs of spins couple more strongly.", "The relaxed crystal is itself among the listed phases, one from Alexandria.", "The magnetic order is undecided, since the lowest states are too close to rank with confidence.", "The gap depends on the order: in r²SCAN and on the same k-points, another state, with a net moment of 1.0 μB per formula unit, has a gap that is 0.17 eV narrower."]}, "run_times": {"relaxation_and_ground_state": ["The learned potential PET-MAD, first guess at the structure, which DFT may not use (9 atoms): 11 s on 4 vCPUs (Intel Xeon).", "r²SCAN single point, 13 runs: from 3 s (9 atoms, 48 k-points, light settings) to 22 s (18 atoms, 24 k-points, spin-polarised, light settings) on 4 vCPUs, summing to 2.6 min.", "r²SCAN single point (18 atoms, 150 k-points, spin-polarised): 3 s on one H100 GPU.", "r²SCAN relaxation (9 atoms, 70 k-points, spin-polarised, 7 steps): 21 s on 4 vCPUs (Intel Xeon 6975P-C).", "r²SCAN single point, 2 runs (spin-polarised, light settings): 11 s (9 atoms, 48 k-points) and 34 s (18 atoms, 24 k-points) on 4 vCPUs.", "r²SCAN single point with band energies (18 atoms, 150 k-points, bands at 155 k-points, spin-polarised): 60 s on 16 vCPUs (Intel Xeon).", "r²SCAN single point with band energies (18 atoms, 150 k-points, bands at 61 k-points, spin-polarised): 2.1 min on 4 vCPUs (Intel Xeon Platinum 8375C).", "Together these used 40 vCPU-minutes and 3 s of an H100."]}}